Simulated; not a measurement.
{"formula": "Bi2Cu2O2SeS", "space_group": "P4mm", "property": "relaxed structure and formation energy", "method": {"name": "r²SCAN", "program": "dft", "known_error": "On compounds other than oxides and halides in our tests, it missed measured formation enthalpies by 0.06 eV per atom and volumes by 1.6% on average. Its competing phases and elements may have used any of our builds. Put on one zero, their energies agreed within 0.13 meV per atom in nine of ten, but about one magnetic run in fifty ended in another state."}, "notes": ["A learned potential took the relaxation's first steps, and DFT finished it. No distortion of lower symmetry was looked for, except any that an order of spins or orbitals brings, so the crystal may be unstable against one.", "The values with spin–orbit coupling rest on a further run, with no atom moved. All the others leave it out. In our tests on four compounds of Pb, formation energies lay 0.12 eV per atom below measured enthalpies on average without the coupling, and 0.03 below with it.", "The hull is built from a list of measured and predicted phases of these elements, in the same method. Most of those were relaxed by a learned potential and then loosely by DFT, which in a few left the potential's cell as it was.", "In our tests the cohesive energies of 22 transition metals missed by 0.4 eV per atom on average, and a compound carries its elements' errors in proportion.", "Without spin–orbit coupling, which lowers free atoms of Tl, Pb, Bi and Po, the cohesive energy is too high.", "A label such as Bi1 counts that element's sites, in the structure's order.", "Our list of phases has no other structure of this formula, so none was compared.", "r²SCAN binds monovalent Cu in oxides too weakly against divalent Cu and the metal, by about 0.1 eV for each Cu atom in our test against measurement. So it makes Cu₂O unstable against CuO and Cu, though the real one is stable.", "Its two gaps alone don't show whether spin–orbit coupling has inverted the bands.", "r²SCAN puts Cu's and Ag's filled d levels too high, so such a compound's gap is typically 0.6 to 1.1 eV too narrow, and can close.", "With spin–orbit coupling a gap in r²SCAN is usually too narrow, unless the bands are inverted, so it needn't be nearer the real one than the gap without."], "caution": "Some of these results are doubtful; see the notes after them.", "values": {"formation_energy_eV_per_atom": -0.745, "energy_above_hull_meV_per_atom": 0, "cohesive_energy_eV_per_atom": 3.68, "band_gap_eV": 0.69, "gap_is_direct": false, "least_direct_gap_eV": 0.77, "density_g_per_cm3": 8.54, "volume_Å3_per_atom": 16.71, "magnetic_order": "none", "formation_energy_with_spin_orbit_eV_per_atom": -0.636, "band_gap_with_spin_orbit_eV": 0.3, "least_direct_gap_with_spin_orbit_eV": 0.37, "dimensions_of_bonding": 3, "is_polar": true, "nearest_neighbours_Å": {"Bi–O": 2.3, "Cu–S": 2.35, "Cu–Se": 2.55}, "neighbours": {"Bi1": "4 O at 2.30 Å and 4 S at 3.22 Å", "Bi2": "4 O at 2.34 Å and 4 Se at 3.21 Å [BiO₄Se₄ square antiprism]", "Cu": "2 S at 2.35 Å, 2 Se at 2.55 Å and 4 Cu at 2.75 Å [CuS₂Se₂ tetrahedron, angles 99 to 112°]", "O": "4 Bi (2 at 2.30 and 2 at 2.34 Å)", "Se": "4 Cu at 2.55 Å and 4 Bi at 3.21 Å", "S": "4 Cu at 2.35 Å and 4 Bi at 3.22 Å"}, "shortest_distances_of_other_pairs_Å": {"Bi–Cu": 3.58, "Bi–Bi": 3.73}, "lowest_mixture_of_other_formulas": [{"formula": "BiCuOS", "space_group": "P4/nmm", "share_of_atoms": 0.5, "formation_energy_eV_per_atom": -0.763, "structure_is_from": "OQMD"}, {"formula": "BiCuOSe", "space_group": "P4/nmm", "share_of_atoms": 0.5, "formation_energy_eV_per_atom": -0.723, "structure_is_from": "the Materials Project"}], "energy_above_that_mixture_meV_per_atom": -1}, "measured": ["Measured on BiCuOS0.5Se0.5 (alloy, P4/nmm): band gap 0.89 eV (infrared diffuse reflectance)."], "structure": {"cell": {"a": 3.891, "c": 8.831}, "sites": [["Bi", "1a", 0, 0, 0], ["Bi", "1b", 0.5, 0.5, 0.2859], ["Cu", "2c", 0.5, 0, 0.6604], ["O", "2c", 0.5, 0, 0.1394], ["Se", "1a", 0, 0, 0.4735], ["S", "1b", 0.5, 0.5, 0.8097]], "relaxed_in": "r²SCAN", "before_relaxation": {"source": "a calculated one from the Open Quantum Materials Database", "space_group": "P4mm", "cell": {"a": 3.909, "c": 8.819}, "sites": [["Bi", "1a", 0, 0, 0], ["Bi", "1b", 0.5, 0.5, 0.2907], ["Cu", "2c", 0.5, 0, 0.6618], ["O", "2c", 0.5, 0, 0.1416], ["Se", "1a", 0, 0, 0.4742], ["S", "1b", 0.5, 0.5, 0.8113]]}}, "notes_on_the_results": {"notes": ["With a gap as narrow as this crystal's, r²SCAN can put the wrong valley lowest, as it does in Ge.", "Through its 4 O and 4 S, Bi1 shares faces with 4 Bi, edges with 4 Bi and 4 Cu, and corners with 4 Bi and 8 Cu. Through its 4 O and 4 Se, Bi2 shares faces with 4 Bi, edges with 4 Bi and 4 Cu, and corners with 4 Bi and 8 Cu. Through its 2 Se and 2 S, Cu shares edges with 4 Bi and 4 Cu, and corners with 8 Bi and 4 Cu (Cu–Se/S–Cu 99 to 112°).", "The strongest bonds, judged by their lengths, form layers, but the longer bonds between those, of which the shortest is Bi–S at 3.22 Å, add up to enough for the network to count as three-dimensional. They wouldn't if all were about 0.1 Å longer, so calling it three-dimensional says little about how firmly the layers hold.", "The formation energy is relative to rhombohedral Bi, fcc Cu, O₂ molecules, trigonal Se and orthorhombic S₈.", "No moments survive from a start with parallel spins.", "The band gap is indirect, from a point near k = (0.18, 0.16, 0.02) to Z. The least direct gap lies at Z. Here k is in the reciprocal axes of the conventional cell."]}, "run_times": {"relaxation_and_ground_state": ["The learned potential PET-MAD, first guess at the structure, which DFT may not use (8 atoms): 11 s on 4 vCPUs (AMD EPYC).", "r²SCAN single point, 3 runs (8 atoms): from 9 s (100 k-points) to 19 s (512 k-points) on 4 vCPUs (AMD EPYC), summing to 43 s.", "r²SCAN relaxation, 2 runs (8 atoms): 25 s (128 k-points, 6 steps) and 37 s (294 k-points, 5 steps) on 4 vCPUs (AMD EPYC).", "r²SCAN single point with band energies, 3 runs (8 atoms, 192 k-points): from 13 s (bands at 15 k-points) to 25 s (bands at 102 k-points) on 4 vCPUs (AMD EPYC), summing to 58 s.", "r²SCAN+SOC single point with band energies (8 atoms, 100 k-points, bands at 11 k-points): 29 s on 4 vCPUs (AMD EPYC).", "r²SCAN+SOC single point with band energies (8 atoms, 100 k-points, with a search for the band edges over many further k-points): 9 s on 16 vCPUs (AMD EPYC).", "Together these used 16 vCPU-minutes."]}}